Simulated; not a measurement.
{"formula": "Ca2CoF6", "space_group": "P2_1/c", "property": "electronic permittivity and Born charges", "method": {"name": "HSE06 perturbation theory, with the ions held, on the structure from r²SCAN+U (U = 2.3 eV on Co), in its magnetic order", "program": "dft", "known_error": "In our tests of HSE06 on 15 magnetic insulators, beside four in which it gave no value or didn't finish, the electronic permittivity was typically 6% from the measured one, and no crystal's mean error was much over 10%, except in two compounds of Eu, whose values were 20 and 51% too high."}, "notes": ["The indices and the reflectance, at normal incidence, hold well below the gap and above the vibrations, and the polarisability is by Clausius and Mossotti's relation. A single permittivity is a mean over directions, and the single index and the reflectance follow from the mean electronic permittivity. The principal indices are listed lowest first, and the birefringence is their spread.", "Tensors have x along a and y in the plane of a and b, and a Born tensor is that of the atom at its site's listed position, with a row for each direction of the field. An element's sites are numbered in the structure's order.", "The structure's stability wasn't tested in HSE06.", "The remaining notes are on the crystal's structure and ground state.", "In our tests on five chlorides and bromides, the gap in r²SCAN with a U was up to 1.5 eV too narrow. We have tested no fluoride, whose gap may be several eV too narrow.", "r²SCAN+U can choose the wrong magnetic order, or give one to a crystal that really has none."], "caution": "The crystal's structure or ground state is in some doubt; see the notes after the results.", "values": {"electronic_permittivity": 2.12, "refractive_index": 1.46, "principal_refractive_indices": [1.443, 1.458, 1.465], "birefringence": 0.023, "reflectance_below_the_gap": 0.034, "electronic_polarisability_Å3_per_formula_unit": 8.02, "electronic_permittivity_tensor": [[2.14, 0, 0.02], [0, 2.13, 0], [0.02, 0, 2.09]], "born_charges_e": [{"site": "Ca", "mean": 2.35, "tensor": [[2.4, -0.03, 0.06], [-0.01, 2.43, -0.07], [0.01, -0.14, 2.22]]}, {"site": "Co", "mean": 2.01, "tensor": [[2.06, -0.09, 0], [-0.14, 1.9, -0.02], [0.08, -0.13, 2.05]]}, {"site": "F1", "mean": -1.11, "tensor": [[-1.15, -0.23, 0.17], [-0.24, -1.06, -0.2], [0.16, -0.19, -1.11]]}, {"site": "F2", "mean": -1.13, "tensor": [[-1.06, 0, -0.19], [0.02, -1.34, 0.3], [-0.18, 0.3, -1.01]]}, {"site": "F3", "mean": -1.11, "tensor": [[-1.22, 0.02, -0.04], [-0.01, -0.98, -0.1], [-0.03, -0.06, -1.13]]}]}, "structure": {"cell": {"a": 5.475, "b": 5.779, "c": 8.929, "beta": 118.87}, "sites": [["Ca", "4e", 0.3101, 0.0899, 0.7668], ["Co", "2a", 0, 0, 0], ["F", "4e", 0.0595, 0.085, 0.231], ["F", "4e", 0.2628, 0.7192, 0.0972], ["F", "4e", 0.3577, 0.1741, 0.056]], "relaxed_in": "r²SCAN+U (U = 2.3 eV on Co)", "starting_structure": "a calculated one from the Alexandria database"}, "ground_state": {"method": "r²SCAN+U", "program": "dft", "energy_above_hull_meV_per_atom": 81, "magnetic_order": "ferromagnetic", "kind_of_order_is_decided_in_this_method": false}, "notes_on_the_results": {"notes": ["The remaining notes are on the crystal's structure and ground state.", "The magnetic order is undecided, since the lowest states are too close to rank with confidence."]}, "run_times": {"this_property": ["HSE06 single point (18 atoms, 12 k-points, spin-polarised): 2.1 min on 16 vCPUs (Intel Xeon).", "HSE06 DFPT permittivity and Born charges with their ground state (18 atoms, 12 k-points, further k-points of its own for the field's response, spin-polarised): 5.9 min on 16 vCPUs (Intel Xeon).", "Together these used 2.1 vCPU-hours."]}}